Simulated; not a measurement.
{"formula": "Cs2TcCl2F4", "space_group": "C2/m", "property": "a calculation that gave no result", "of": {"calculation": "magnetocrystalline anisotropy", "settings": {"functional": "r2SCAN", "self-consistent": false}}, "method": {"name": "magnetocrystalline anisotropy, for the crystal as relaxed in r²SCAN+rVV10", "program": "dft"}, "notes": ["The remaining notes are on the crystal's structure and ground state.", "Without a U, the gap in r²SCAN+rVV10 of a compound with moments on an open d shell can be several times too narrow.", "r²SCAN+rVV10 can choose the wrong magnetic order, or give one to a crystal that really has none."], "structure": {"cell": {"a": 10.822, "b": 6.778, "c": 5.522, "beta": 86.47}, "sites": [["Cs", "4i", 0.3517, 0, 0.7518], ["Tc", "2a", 0, 0, 0], ["Cl", "4i", 0.1532, 0, 0.2846], ["F", "8j", 0.0894, 0.2099, 0.8235]], "relaxed_in": "r²SCAN+rVV10", "starting_structure": "a calculated one from the Alexandria database"}, "ground_state": {"method": "r²SCAN+rVV10", "program": "dft", "energy_above_hull_meV_per_atom": 53, "magnetic_order": "antiferromagnetic"}, "notes_on_the_results": {"notes": ["The anisotropy is not settled, since second variation couldn't be solved, and self-consistent runs alone aren't made for an order of so low a symmetry. The finest k-mesh has 30 points, with a smearing of 0.05 eV."]}, "run_times": {"this_calculation": ["r²SCAN single point with force-theorem magnetic anisotropy, stopped by an error (18 atoms, 30 k-points, spin-polarised): 41 s on 16 vCPUs (Intel Xeon).", "r²SCAN single point (18 atoms, 30 k-points, spin-polarised): 33 s on 4 vCPUs (Intel Xeon).", "pymatgen, Ewald sums of magnetic dipoles: 1 s on 4 vCPUs (AMD EPYC).", "Together these used 13 vCPU-minutes."]}}